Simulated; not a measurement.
{"formula": "AgSbS2", "space_group": "Pnma", "property": "relaxed structure and formation energy", "method": {"name": "r²SCAN", "program": "dft", "known_error": "On layered and molecular crystals in our tests, it missed measured formation enthalpies by 0.09 eV per atom on average, and without dispersion forces made volumes 4% too large. Its competing phases and elements may have used any of our builds. Put on one zero, their energies agreed within 0.13 meV per atom in nine of ten, but about one magnetic run in fifty ended in another state."}, "notes": ["A learned potential took the relaxation's first steps, and DFT finished it. No distortion of lower symmetry was looked for, except any that an order of spins or orbitals brings, so the crystal may be unstable against one.", "The values with spin–orbit coupling rest on a further run, with no atom moved. All the others leave it out.", "The hull is built from a list of measured and predicted phases of these elements, in the same method. Most of those were relaxed by a learned potential and then loosely by DFT, which in a few left the potential's cell as it was.", "In our tests the cohesive energies of 22 transition metals missed by 0.4 eV per atom on average, and a compound carries its elements' errors in proportion.", "A label such as S1 counts that element's sites, in the structure's order.", "The formation energy is relative to fcc Ag, rhombohedral Sb and orthorhombic S₈.", "r²SCAN puts Cu's and Ag's filled d levels too high, so such a compound's gap is typically 0.6 to 1.1 eV too narrow, and can close."], "values": {"formation_energy_eV_per_atom": -0.247, "energy_above_hull_meV_per_atom": 16, "cohesive_energy_eV_per_atom": 3.08, "band_gap_eV": 1.48, "gap_is_direct": false, "least_direct_gap_eV": 1.49, "density_g_per_cm3": 5.1, "volume_Å3_per_atom": 23.9, "magnetic_order": "none", "formation_energy_with_spin_orbit_eV_per_atom": -0.24, "band_gap_with_spin_orbit_eV": 1.45, "least_direct_gap_with_spin_orbit_eV": 1.46, "dimensions_of_bonding": 2, "is_polar": false, "nearest_neighbours_Å": {"Sb–S": 2.44, "Ag–S": 2.53}, "neighbours": {"Ag": "4 S (1 at 2.53, 1 at 2.56 and 2 at 2.60 Å) [AgS₄ tetrahedron, angles 97 to 119°]", "Sb": "5 S (1 at 2.44, 2 at 2.59 and 2 at 3.04 Å)", "S1": "3 Sb (1 at 2.44 and 2 at 3.04 Å) and 2 Ag at 2.60 Å", "S2": "2 Ag at 2.53 and 2.56 Å and 2 Sb at 2.59 Å"}, "shortest_distances_of_other_pairs_Å": {"Ag–Sb": 3.71, "Ag–Ag": 3.89, "Sb–Sb": 3.89}, "lowest_mixture_of_other_formulas": [{"formula": "Ag3SbS3", "space_group": "P2_1/c", "share_of_atoms": 0.583, "formation_energy_eV_per_atom": -0.218, "structure_is_from": "the Materials Project"}, {"formula": "Sb2S3", "space_group": "Pnma", "share_of_atoms": 0.417, "formation_energy_eV_per_atom": -0.304, "structure_is_from": "the Materials Project"}], "energy_above_that_mixture_meV_per_atom": 6}, "measured": ["Measured on AgSbS2 (miargyrite, monoclinic, Cc): band gap 1.72 eV (powder, diffuse reflectance spectroscopy).", "Measured on AgSbS2 (phase not stated): band gap 1.73 eV.", "Measured on AgSbS2 (miargyrite, C2/c): density 5.25 g/cm³.", "Measured on AgSbS2 (miargyrite, C2/c): density 5.25 g/cm³ (specific gravity of mineral).", "Measured on AgSbS2 (phase not stated): formation enthalpy -103 kJ/mol (298 K, EMF).", "Measured on AgSbS2 (phase not stated): formation enthalpy -103 kJ/mol, or -0.267 eV/atom (298 K, EMF).", "Measured on AgSbS2 (C2/c): volume 23.17 Å³/atom (diffraction)."], "structure": {"cell": {"a": 6.287, "b": 3.887, "c": 15.646}, "sites": [["Ag", "4c", 0.2281, 0.25, 0.1765], ["Sb", "4c", 0.2496, 0.25, 0.9396], ["S", "4c", 0.1336, 0.25, 0.5817], ["S", "4c", 0.3217, 0.25, 0.3335]], "relaxed_in": "r²SCAN", "before_relaxation": {"source": "a calculated one from the Open Quantum Materials Database", "space_group": "Pnma", "cell": {"a": 6.36, "b": 3.923, "c": 15.574}, "sites": [["Ag", "4c", 0.2326, 0.25, 0.1793], ["Sb", "4c", 0.2485, 0.25, 0.9438], ["S", "4c", 0.1313, 0.25, 0.5828], ["S", "4c", 0.331, 0.25, 0.3366]]}}, "notes_on_the_results": {"notes": ["Through its 4 S, Ag shares an edge with 1 Sb, and corners with 4 Ag (Ag–S–Ag 97 to 100°) and 8 Sb. Through its 5 S, Sb shares edges with 1 Ag and 4 Sb, and corners with 8 Ag.", "The strongest bonds, judged by their lengths, form layers, and the shortest contact between those is Sb–S at 3.04 Å. The longer bonds between the layers would make it count as three-dimensional if all were about 0.1 Å shorter, so calling it layered says little about how firmly the layers hold.", "The crystal lies 16 meV per atom above another structure of this formula, a measured one (COD 9002733) in space group C2/c. That structure has a formation energy of −0.264 eV per atom and 24.3 Å³ per atom, and is listed with 16 atoms in its primitive cell. On its own mesh of k-points, that structure's gap is 1.7 eV in r²SCAN.", "The relaxed crystal is itself among the listed phases, one built by analogy with a form of CuSbS₂.", "No moments survive from a start with parallel spins.", "The band gap is indirect, from a point near k = (0.08, 0.05, 0) to a point near k = (0.2, 0, 0). At their nearest, the two edges' k-points lie 0.15 Å⁻¹ apart. The least direct gap lies at a point near k = (0.19, 0, 0). Here k is in the reciprocal axes of the conventional cell."]}, "run_times": {"relaxation_and_ground_state": ["The learned potential PET-MAD, first guess at the structure, which DFT may not use (16 atoms): 18 s on 4 vCPUs (AMD EPYC).", "r²SCAN single point, 2 runs (16 atoms): 7 s (16 k-points) and 17 s (24 k-points, spin-polarised) on 4 vCPUs (AMD EPYC).", "r²SCAN relaxation (16 atoms, 24 k-points, 9 steps): 28 s on 4 vCPUs (AMD EPYC).", "r²SCAN relaxation (16 atoms, 100 k-points, 4 steps): 12 s on 16 vCPUs (AMD EPYC).", "r²SCAN single point with band energies (16 atoms, 24 k-points, bands at 57 k-points): 9 s on 16 vCPUs (AMD EPYC).", "r²SCAN single point with band energies, 2 runs (16 atoms, 24 k-points): 16 s (bands at 20 k-points) and 18 s (bands at 7 k-points) on 4 vCPUs.", "r²SCAN+SOC single point with band energies (16 atoms, 16 k-points, bands at 16 k-points): 17 s on 16 vCPUs (AMD EPYC).", "Together these used 17 vCPU-minutes."]}}